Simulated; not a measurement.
{"formula": "Li5ReO6", "space_group": "C2/m", "property": "point defect", "of": {"defect": "W on Re's site"}, "method": {"name": "HSE06 supercell at one k-point, with the atoms held where r²SCAN left them after a search in PBEsol, and corrected for its size", "program": "VASP 6.6.1, with our DFT code for the band gap and the permittivities, and pydefect 0.10.1 for the correction"}, "notes": ["Charges from +3 to −1 were calculated, in a supercell of 96 atoms whose images lie 10.0 Å apart. There, at one mean-value k-point, away from Γ, VASP relaxed 18 defect structures with PBEsol, and then, with r²SCAN, the best at each charge that the defect held. A relaxation stops, often at its first step in the second functional, once it is predicted to gain under 4 meV more in the first or 8 meV in the second, and that gain is counted. One that runs out of steps may have up to 50 meV left. The size correction (after Kumagai and Oba) uses a static permittivity of 18 to 25 by axis.", "Where W has a partly filled d or f shell, its levels are less sure, since its structures and spins come from semilocal functionals, and a hybrid too can misplace such a shell.", "This W has no valence electron left to give once the defect's charge is −1, so at +3 the further holes are on the host's atoms. Only the nearest neighbours are listed, so longer bonds may be left out.", "The remaining notes are on the crystal's structure and ground state.", "The gap in r²SCAN is typically 20 to 30% too narrow, by our tests."], "caution": "Some of these results are doubtful; see the notes after them.", "values": {"host_band_gap_eV": 3.6, "stable_charges": null, "transition_levels": [{"charges": "+3/+2", "above_valence_band_eV": 0.69, "below_conduction_band_eV": 2.91}, {"charges": "+2/-1", "above_valence_band_eV": null, "below_conduction_band_eV": null}]}, "structure": {"cell": {"a": 5.029, "b": 8.676, "c": 4.997, "beta": 110.03}, "sites": [["Li", "2a", 0, 0, 0], ["Li", "4g", 0, 0.3233, 0], ["Li", "4h", 0, 0.1663, 0.5], ["Re", "2d", 0, 0.5, 0.5], ["O", "4i", 0.2717, 0, 0.7266], ["O", "8j", 0.2304, 0.3468, 0.734]], "relaxed_in": "r²SCAN", "starting_structure": "a measured one from the Crystallography Open Database"}, "ground_state": {"method": "r²SCAN", "program": "our DFT code", "energy_above_hull_meV_per_atom": 0, "magnetic_order": "none"}, "notes_on_the_results": {"notes": ["VASP then ran HSE06 on five of the defect's structures and on the perfect cell, with the atoms held. Those are the states that were stable in r²SCAN or might become so, with any other spin that lay lowest in PBEsol but that neither of the two could hold, and the hybrid hasn't tested any other charge. The valence-band top is the perfect cell's highest level, moved by r²SCAN's step from its k-point to the true top, and the gap of 3.6 eV is HSE06's by our DFT code. These values leave out spin–orbit coupling, which narrows the ground state's gap by 0.08 eV.", "The study in r²SCAN has these doubts. The closed shell at a charge of +1 came out unstable beside a stable open one, from whose structure it wasn't started. So a lower form or spin of it may have been missed, and its energy and levels aren't settled. The hybrid ran only on its structures, so a level beside a charge of +1 isn't settled here either.", "As the Fermi level rises through the gap, the defect's charge seems to go from +3 to +2, then −1. (+3/+2) lies 0.69 eV above the valence-band top and 2.91 eV below the conduction-band bottom. (+2/−1) isn't settled, and came out 1.24 eV above the valence-band top and 2.36 eV below the conduction-band bottom. It takes more than one electron at once (negative U), and there the charge +1 lies 0.04 eV higher and 0 lies 0.12 eV higher.", "Counting from the valence-band top, the study from r²SCAN's energies, in the same gap, has (+3/+2) at 0.49 eV; (+2/0) at 1.10 eV; (0/−1) at 1.18 eV. Not all of that study's levels are settled.", "At a charge of −1, it has 6 O at 1.93 Å, where Re had 6 O at 1.88 Å. At a charge of +2, with one unpaired electron and 88% of the atoms' spin on two O, it has 5 O at 1.80 to 1.91 Å, where Re had 6 O at 1.88 Å (of which 1 O is now 2.46 Å away), and lies 0.3 Å off the site, and 2 O atoms have moved 0.8 Å off their sites, and two O have formed a bond of 1.36 Å. At a charge of +3, it has 4 O at 1.78 to 1.85 Å, where Re had 6 O at 1.88 Å (of which 2 O are now 2.17 to 2.49 Å away), and lies 0.4 Å off the site, and one O atom has moved 1.5 Å off its site, and two O have formed a bond of 1.45 Å.", "At a charge of +2, HSE06 leaves a force of 1.4 eV/Å, net of any in the perfect cell, on an atom, so that state might gain up to some tenths of an eV by relaxing.", "In the study in r²SCAN, the last hole at a charge of +3 is bound hardly more deeply, if at all, than one that traps itself in the perfect crystal, which gains 0.87 eV with its self-interaction avoided. So it may belong or pass to the host, and that charge may not be stable. HSE06 often makes so wide a gap too narrow, by a few tenths of an eV or, in the widest, by over 2 eV, so levels may lie further from one edge or both than is given, and one just inside the true gap may be missed."], "on_the_method": {"known_error": "Only two deep acceptors' levels were checked, which were 0.06 and 0.13 eV deeper than measured."}}, "run_times": {"this_property": ["Our DFT code, r²SCAN single point (12 atoms, 100 k-points): 5 s on 4 vCPUs (AMD EPYC).", "Our DFT code, HSE06 single point with band energies (12 atoms, 100 k-points, bands at 6 k-points): 57 s on 16 vCPUs (Intel Xeon).", "Our DFT code, r²SCAN single point with band energies (12 atoms, 6×6×6 k-mesh, bands at 4 k-points): 5 s on 4 vCPUs (AMD EPYC).", "Our DFT code, r²SCAN DFPT Γ-point phonons, permittivity and Born charges with their ground state (12 atoms, 135 k-points, further k-points of its own for the field's response): 17 s on 16 vCPUs (AMD EPYC).", "pydefect, finite-size charge corrections, 24 runs: 2 to 3 s each on 4 vCPUs, summing to 57 s.", "Its runs, timed or not, include those on the perfect crystal, and the semilocal search for the defect's structures."]}}